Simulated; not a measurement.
{"property": "XPS core-level shifts at a defect", "host": "diamond", "formula": "C", "space_group": "Fd-3m", "defect": "Fe on a site of C", "symbol": "Fe_C(0)", "charge": 0, "series": ["Core-level shifts of the host's atoms around a guest on a site of C in diamond"], "method": "Every value is calculated by DFT, and not measured, in the plane-wave PAW program VASP 6.6.1. The cell has 216 sites, on a lattice from r²SCAN in our DFT code, with one mean-value k-point, a cutoff of 410 eV and the PAW files C and Fe. The start is the lowest state of this charge in an earlier search of many sites, shapes and spins, in r²SCAN and HSE06. Its relaxation is in the meta-GGA r²SCAN, as a closed shell. That state's bonds, charges and core levels are used to choose at most three atoms, within 5.5 Å of the defect. On that structure, r²SCAN, the screened hybrid HSE06 and the GGA PBEsol give each one's binding energy as the difference of two total energies (ΔSCF), without and with a whole core hole. Its electron leaves the cell, the valence electrons relax, and the atoms and the other core electrons are held. The hole has no spin, and there is no spin–orbit coupling. Such an energy holds a constant of the PAW file, so only its shift is given, from a reference in the same supercell. Our own code aligns each cell with the perfect one by its far atoms' core levels, and takes out the potential of a charged defect's images, as Kumagai and Oba's point charges (Phys. Rev. B 89, 195205) in the crystal's calculated static permittivity. The warm-ups start from neutral atoms' density, which in a charged cell draws a harmless warning from VASP's mixer (BRMIX).", "definitions": "A positive shift is to a higher binding energy. It's that between two peaks of one sample, with one Fermi level, in the limit of few defects. A defect that moves the Fermi level also moves all the peaks together, which isn't counted. A charged defect's own potential is counted, with no screening by free carriers or by a nearby defect of the other sign. The initial-state part is from the Kohn–Sham core level in the ground state, and the screening part is the rest, which is negative where the electrons screen the hole better than at the reference. The final state is the one that an SCF with a closed shell reached, and there are no satellites, widths or intensities. Few atoms lie beside a dilute defect, so a shift doesn't show that its peak could be seen. A small v is a vacancy.", "lab_check": "This method missed its lab check, whose mark was a mean miss of 25%. On 36 shifts of a host's atom with one or two known bonds changed, r²SCAN's mean miss was 0.63 eV, or 56% of the measured shifts' mean size (59% in HSE06 and 52% in PBEsol). Of the 34 that were measured at 0.3 eV or more, it gave 33 the right sign and 1 almost no shift, but it gave the smaller shift of Si–H in silicon the wrong sign. All are lines of O, C, Si, Ge or As, so no metal's line was checked, and none was measured at a lone defect in a bulk crystal. They are of the same bond at a surface, at an interface or in a film, where its strain, screening and charge differ. Our shift was too large in 13 of the 14 where our defect was charged (mostly O–H), and too small in 15 of the 22 where it was neutral. On 6 shifts between two forms of a guest, mostly in heavily doped or implanted samples, r²SCAN's mean miss was 2.55 eV (89%), with every sign right. Most of that miss is from two shifts in SiO₂ between forms of opposite charge, which it made about 2.5 times too large.", "known_error": "In our tests in r²SCAN, a cell about twice as large moved 35 shifts at 16 charged defects by a mean 0.02 eV (1.5% of their mean size) and at most 0.08, and 12 shifts at 6 neutral ones by a mean 0.04 eV (6%) and at most 0.15, at a deep defect in silicon. A cutoff of 600 eV with harder PAW files for the light elements moved 20 shifts by a mean 0.01 eV (0.7%). Like atoms' core levels in the perfect cells differ by up to 0.04 eV, and mostly by under 0.01, so a shift of under 0.1 eV means little. Searching 47 defects again, with three times the random moves, found a state that was over 0.1 eV lower at 5 of their 154 stable charges (3%), all in oxides.", "notes": ["Fe's own line isn't given, as this defect is the reference for Fe's other forms in this crystal.", "With one k-point, atoms that should be alike beside a deep defect in silicon can differ in their places and shifts, and the most shifted of them is the one given. This host has shown the same error."], "lines": [{"line": "C 1s", "atom": "C5", "which": "the C whose bonds the defect changes most, or one of several such, which is on or near a site of its own, 1.7 Å from the nearest part of the defect", "neighbours_in_r²SCAN": "3 C at 1.51 Å and 1 Fe at 1.74 Å", "against": "the line of C in the perfect crystal", "shift_eV": {"r²SCAN": -1.33, "HSE06": -1.42, "PBEsol": -1.24}, "agreement_between_methods": "The three methods agree on the sign. They span 0.18 eV, or 14% of their mean size.", "parts_in_r²SCAN_eV": {"initial_state": -1.04, "screening": -0.29}, "alignment_and_images_included_in_r²SCAN_eV": 0.02, "reference_sites_in_r²SCAN": [{"neighbours": "4 C at 1.54 Å"}]}], "structure_in_r²SCAN": {"shape": "One Fe lies on a 4-fold site of C, with 4 C at 1.74 Å.", "largest_force_eV_per_Å": 0.01, "nearest_and_most_shifted_atoms": {"columns": "atom, x, y and z (Å from the defect's middle), and initial-state shift (eV; C 1s) from its own site in the perfect crystal, or for one of the defect's own atoms from its reference", "rows": ["Fe1 0.000 0.000 0.000 –", "C2 1.004 1.001 1.001 -1.01", "C3 -1.001 1.001 -1.003 -1.01", "C4 -1.001 -1.003 1.001 -1.01", "C5 1.003 -1.002 -1.002 -1.04", "C6 -1.806 1.807 -0.010 -0.02", "C7 -1.806 -0.010 1.807 -0.02", "C8 0.011 1.807 1.807 -0.02", "C9 -1.806 0.008 -1.808 -0.01", "C10 -1.806 -1.808 0.008 -0.01", "C11 -0.007 1.806 -1.808 -0.01", "C12 -0.007 -1.808 1.806 -0.01", "C13 1.809 1.806 0.008 -0.01", "C14 1.809 0.008 1.806 -0.01", "C15 0.011 -1.808 -1.808 -0.03", "C16 1.809 -0.011 -1.808 -0.03", "C17 -2.676 0.888 0.889 +0.05", "C18 -0.888 2.677 0.889 +0.05", "C19 -0.888 0.888 2.677 +0.05", "C20 -2.676 -0.891 -0.890 +0.05"]}, "primitive_cell_Å": ["0.0000 1.7799 -1.7799", "-1.7799 -1.7799 0.0000", "0.0000 1.7799 1.7799"], "supercell_matrix": [[-3, 0, 3], [-3, 0, -3], [-3, -6, -3]], "nearest_image_Å": 10.7}, "run_times": ["r²SCAN relaxation in VASP, with core levels and a triplet's single point (216 atoms): 467 s on 16 vCPUs (Intel Xeon).", "r²SCAN relaxation of the perfect cell in VASP, with core levels and Bader charges (216 atoms): 156 s on 16 vCPUs (AMD EPYC).", "r²SCAN single point in VASP, and its Bader charges in critic2 (216 atoms): 141 s on 16 vCPUs (AMD EPYC).", "r²SCAN single points without a core hole and with each, in VASP, from a semilocal warm-up, 2 runs (216 atoms): 201 to 250 s each on 16 vCPUs (AMD EPYC).", "HSE06 single point without a core hole, in VASP, from a semilocal warm-up, 2 runs (216 atoms): 385 to 487 s each on 16 vCPUs (AMD EPYC, Intel Xeon).", "HSE06 single point with a core hole, in VASP, from a semilocal warm-up, 2 runs (216 atoms): 319 to 423 s each on 16 vCPUs (AMD EPYC).", "PBEsol single points without a core hole and with each, in VASP, from a semilocal warm-up, 2 runs (216 atoms): 156 to 169 s each on 16 vCPUs (AMD EPYC).", "PBEsol single point without a core hole, in VASP, from a semilocal warm-up (216 atoms): 80 s on 16 vCPUs (AMD EPYC)."]}